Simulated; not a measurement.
{"formula": "Li4WO5", "space_group": "P-1", "property": "point defect", "of": {"defect": "interstitial Li"}, "method": {"name": "DD-RSH-CAM supercell at one k-point, with the atoms held where r²SCAN left them after a search in PBEsol, and corrected for its size", "program": "VASP 6.6.1, with our DFT code for the band gap and the permittivities, and pydefect 0.10.1 for the correction"}, "notes": ["Charges from +1 to −1 were calculated, in a supercell of 100 atoms whose images lie 10.1 Å apart. There, at one mean-value k-point, away from Γ, VASP relaxed six defect structures with PBEsol, and then, with r²SCAN, the best at each charge that the defect held. A relaxation stops, often at its first step in the second functional, once it is predicted to gain under 4 meV more in the first or 8 meV in the second, and that gain is counted. One that runs out of steps may have up to 50 meV left. The size correction (after Kumagai and Oba) uses a static permittivity of 15 to 23 by axis.", "Only its likeliest places were calculated, so a lower one may have been missed. Only the nearest neighbours are listed, so longer bonds may be left out.", "The remaining notes are on the crystal's structure and ground state.", "In a wide-gap oxide of Ti, V, Nb, Ta, Mo or W, the gap in r²SCAN is typically 0 to 15% below the measured edge of absorption, by our tests."], "caution": "The crystal's structure or ground state is in some doubt; see the notes after the results.", "structure": {"cell": {"a": 5.059, "b": 5.094, "c": 7.703, "alpha": 108.5, "beta": 101.8, "gamma": 101.29}, "sites": [["Li", "1a", 0, 0, 0], ["Li", "1f", 0.5, 0, 0.5], ["Li", "2i", 0.0703, 0.1929, 0.6977], ["Li", "2i", 0.1945, 0.3846, 0.3893], ["Li", "2i", 0.2788, 0.5965, 0.0982], ["W", "2i", 0.3917, 0.7795, 0.7821], ["O", "2i", 0.0737, 0.6094, 0.8451], ["O", "2i", 0.1663, 0.8118, 0.5722], ["O", "2i", 0.2779, 0.0107, 0.249], ["O", "2i", 0.3684, 0.1752, 0.9583], ["O", "2i", 0.4494, 0.4313, 0.664]], "relaxed_in": "r²SCAN", "starting_structure": "a calculated one from the Open Quantum Materials Database"}, "values": {"host_band_gap_eV": 6.64, "stable_charges": [1, 0], "further_charges_may_be_stable": true, "transition_levels": [{"charges": "+1/0", "above_valence_band_eV": 5.26, "below_conduction_band_eV": 1.38}]}, "ground_state": {"method": "r²SCAN", "program": "our DFT code", "energy_above_hull_meV_per_atom": 0, "magnetic_order": "none"}, "notes_on_the_results": {"notes": ["VASP then ran DD-RSH-CAM on two of the defect's structures and on the perfect cell, with the atoms held. Those are the states that were stable in r²SCAN or might become so, and the hybrid hasn't tested any other charge. The valence-band top is the perfect cell's highest level, moved by r²SCAN's step from its k-point to the true top, and the gap of 6.6 eV is DD-RSH-CAM's by our DFT code. These values leave out spin–orbit coupling, which narrows the ground state's gap by 0.07 eV. DD-RSH-CAM's share of exact exchange falls from 100% at short range to 27% at long range, which is the inverse of the crystal's electronic permittivity, and is half way between at 0.3 Å. Where a band edge is made of d levels whose shell isn't full, DD-RSH-CAM's gap can be far too wide: by 1 to 3 eV in the monoxides from MnO to NiO (Liu et al., 2020, J. Phys.: Condens. Matter 32, 015502). In our tests it is 0.7 eV too wide in TiO₂, whose shell is empty, and in LiCoO₂, whose cobalt has no moment, it is 6.5 eV where HSE06 gives 4.2.", "As the Fermi level rises through the gap, the defect's charge goes from +1 to 0. (+1/0) lies 5.26 eV above the valence-band top and 1.38 eV below the conduction-band bottom. No negative state was found to be stable in the gap (but no starting structure put a second electron into the first one's distortion).", "Counting from the valence-band top, the study from r²SCAN's energies, in HSE06's gap of 5.1 eV, has (+1/0) at 3.88 eV. That puts (+1/0) 1.18 eV below HSE06's conduction-band bottom. That study's energy at a charge of 0 isn't plain r²SCAN's, whose self-interaction tends to spread a carrier. The trapped electron's energy is taken from its orbital, as calculated in the same structure without that carrier.", "At a charge of +1, it has 4 O at 1.82 to 1.87 Å and 3 Li at 2.17 to 2.21 Å. At a charge of 0, with one unpaired electron and 74% of the atoms' spin on two W, it has 4 O at 1.82 to 1.86 Å and 3 Li at 2.15 to 2.20 Å.", "With self-interaction taken out, the study in r²SCAN traps an electron 1.18 eV from the conduction-band bottom, at a charge of 0. Methods can differ by half an eV or more on such a carrier, even on one structure.", "The remaining notes are on the crystal's structure and ground state.", "Learned potentials relaxed some other structures of this formula and put them higher, and DFT didn't calculate them, so one may still be lower."], "on_the_method": {"known_error": "This sort of defect wasn't checked systematically, but donors' levels deeper than 0.1 eV were 0.4 eV from measured ones on average, and anion vacancies' 0.2 eV."}}, "run_times": {"this_property": ["Our DFT code, r²SCAN DFPT permittivity and Born charges with their ground state (20 atoms, 72 k-points, further k-points of its own for the field's response): 15 s on 16 vCPUs (AMD EPYC).", "Our DFT code, RPA@r²SCAN dielectric matrix at one q-point with its ground state (20 atoms, 4 k-points, 738 empty bands, 150 eV screening cutoff): 26 s on 16 vCPUs (Intel Xeon).", "Our DFT code, DD-RSH-CAM single point (20 atoms, 40 k-points): 74 s on 16 vCPUs (Intel Xeon).", "Our DFT code, DD-RSH-CAM's screened stand-in single point with band energies (20 atoms, 40 k-points, bands at 7 k-points): 90 s on 16 vCPUs (AMD EPYC).", "Our DFT code, r²SCAN single point (20 atoms, 72 k-points): 14 s on 4 vCPUs (AMD EPYC).", "Our DFT code, HSE06 single point with band energies (20 atoms, 40 k-points, bands at 7 k-points): 95 s on 16 vCPUs (AMD EPYC).", "Our DFT code, r²SCAN single point with band energies (20 atoms, 120 k-points, bands at 4 k-points): 5 s on 16 vCPUs (AMD EPYC).", "Our DFT code, r²SCAN DFPT Γ-point phonons, permittivity and Born charges with their ground state (20 atoms, 72 k-points, further k-points of its own for the field's response): 46 s on 16 vCPUs (AMD EPYC).", "pydefect, finite-size charge corrections, 15 runs: 2 to 3 s each on 4 vCPUs, summing to 35 s.", "Its runs, timed or not, include those on the perfect crystal, and the semilocal search for the defect's structures."]}}